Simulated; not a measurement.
{"formula": "Pd12PtAg3", "space_group": "P4/mmm", "property": "orbital make-up of the electronic states", "method": {"name": "r²SCAN, with Löwdin's projections of the states", "program": "our DFT code", "known_error": "In our tests on 61 crystals, our DFT code and VASP agreed within 0.05 eV on a centre and 1 point on a share nine times in ten, but another choice of orbitals often changes a share by 10 to 60% of itself, and typically moves a centre by 0.1 eV, or by 0.3 for an early metal's d and 0.7 for a metal's p."}, "notes": ["Our DFT code projects the states on free atoms' orbitals, made orthogonal by Löwdin's method, and our own script averages over energy, so counts and shares are approximate.", "A shell's centre is the mean energy of the middle 80% of its filled states, over all its element's atoms, and its marks are the means around their 10% and 90% points. Its count includes its share of the bonds, so a formally empty shell has one too.", "Energies are from the Fermi level, and states are counted down to −12 eV. A shell may have gaps between its marks, so its centre is a mean and needn't be a level. Weight in a distant band can pull a mark far out, and the centre too.", "Densities of states are of both spins, and are converged to about 5%, except beside narrow peaks and in dips. Those at the Fermi level are averaged over about 0.1 eV, so beside a steep edge they take in its tail.", "The rest of the states lies in shells that aren't named, such as most elements' outer s, or in no orbital, as between the atoms. Most metals' empty p shells aren't projected on, so their neighbours' counts and shares take in part of that weight.", "These states are calculated without spin–orbit coupling, which would split Pt 5d.", "The remaining notes are on the crystal's structure and ground state.", "The magnetic orders were compared without spin–orbit coupling, which is strong on Pt, and can change which is lowest."], "caution": "The crystal's structure or ground state is in some doubt; see the notes after the results.", "structure": {"cell": {"a": 3.943, "c": 15.797}, "sites": [["Pd", "1a", 0, 0, 0], ["Pd", "1b", 0, 0, 0.5], ["Pd", "2g", 0, 0, 0.249], ["Pd", "4i", 0, 0.5, 0.1224], ["Pd", "4i", 0, 0.5, 0.3744], ["Pt", "1c", 0.5, 0.5, 0], ["Ag", "1d", 0.5, 0.5, 0.5], ["Ag", "2h", 0.5, 0.5, 0.2487]], "relaxed_in": "r²SCAN", "starting_structure": "a calculated one from the Alexandria database"}, "values": {"filled_shells": {"Pd 4d": {"electrons_per_atom": 9.3, "centre_eV": -2.37, "lower_mark_eV": -4.7, "upper_mark_eV": -0.6}, "Pt 5d": {"electrons_per_atom": 9.0, "centre_eV": -2.96, "lower_mark_eV": -5.0, "upper_mark_eV": -0.5}, "Ag 4d": {"electrons_per_atom": 9.8, "centre_eV": -4.23, "lower_mark_eV": -5.2, "upper_mark_eV": -1.8}}, "states_at_the_fermi_level_per_eV_per_atom": 1.01, "mean_states_per_eV_per_atom_in_ranges_from_the_fermi_level": {"−1.5 to 0 eV": 1.77, "−0.3 to 0 eV": 1.26, "0 to 0.3 eV": 0.87, "0 to 1.5 eV": 0.4}, "shares_at_the_fermi_level_percent": {"Pd 4d": 83, "Pt 5d": 8, "Ag 4d": 1, "the rest": 8}, "states_at_the_fermi_level_per_eV_per_atom_of_its_element": {"Pd 4d": 1.12, "Pt 5d": 1.26, "Ag 4d": 0.075}}, "ground_state": {"method": "r²SCAN", "program": "our DFT code", "energy_above_hull_meV_per_atom": 15, "magnetic_order": "ferromagnetic", "kind_of_order_is_decided_in_this_method": false}, "notes_on_the_results": {"notes": ["Within 1.5 eV of the Fermi level the density of states, per eV and atom and averaged over about 0.1 eV, is highest (2.29) at −0.80 eV. Within 1.5 eV of the Fermi level it is lowest (0.19) at +1.00 eV.", "The remaining notes are on the crystal's structure and ground state.", "The magnetic order is undecided, since the lowest states are too close to rank with confidence. DFT often gives a metal weak moments that the real one lacks, so this one's may not be real."]}, "run_times": {"this_property": ["Our DFT code, r²SCAN single point with density of states (16 atoms, 243 k-points, 1,445-point k-mesh for the density of states, spin-polarised): 2.2 min on 16 vCPUs (Intel Xeon)."]}}